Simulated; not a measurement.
{"formula": "Sb2OS2", "space_group": "P4/nmm", "property": "refractive index and optical absorption", "method": {"name": "r²SCAN with spin–orbit coupling, by independent particles, with the shift that would give HSE06's gap without the coupling, and without excitons, local fields or phonons", "program": "dft"}, "notes": ["Optical spectrum by independent particles, in the DFT code with r²SCAN and spin–orbit coupling, on the structure that r²SCAN+rVV10 relaxed, without excitons, local fields or phonons. Each transition is smeared by 0.1 eV, which limits how well an onset is placed.", "The remaining notes are on the crystal's structure and ground state.", "The ground state's two gaps alone don't show whether spin–orbit coupling has inverted the bands.", "With spin–orbit coupling a gap in r²SCAN+rVV10 is usually too narrow, unless the bands are inverted, so it needn't be nearer the real one than the gap without."], "caution": "Some of these results are doubtful; see the notes after them.", "structure": {"origin_choice": 2, "cell": {"a": 3.836, "c": 13.536}, "sites": [["Sb", "2c", 0.25, 0.25, 0.09], ["Sb", "2c", 0.25, 0.25, 0.6355], ["O", "2a", 0.75, 0.25, 0], ["S", "2c", 0.25, 0.25, 0.3837], ["S", "2c", 0.25, 0.25, 0.8133]], "relaxed_in": "r²SCAN+rVV10", "starting_structure": "a guess, made by putting other elements into another crystal's structure, and relaxing or resizing it with learned potentials"}, "values": {"refractive_index_at_589_nm": null, "onset_of_direct_absorption_at_1_per_μm_eV": null}, "ground_state": {"method": "r²SCAN+rVV10", "program": "dft", "energy_above_hull_meV_per_atom": 69, "magnetic_order": "none"}, "notes_on_the_results": {"notes": ["Since the unshifted direct gap with the coupling is so narrow, none of the figures in these notes is given as a value.", "Every transition is moved up by 0.14 eV, which without the coupling would make the least direct gap 0.47 eV, as in HSE06. The coupling narrows r²SCAN's least direct gap by 0.19 eV, to 0.14 eV, which the shift makes 0.28 eV. It narrows r²SCAN's band gap by 0.18 eV, and the same change turns the 0.47 eV in HSE06 into 0.28 eV.", "Averaged over polarisations, absorption reaches 1 per μm (10⁴ cm⁻¹) at 0.30 eV, which is 0.02 eV above the band gap of 0.28 eV, and 10 per μm at 0.46 eV. At 589 nm (2.10 eV) it is 59 per μm.", "Some polarisation reaches 1 per μm at 0.29 eV, and at 1.46 eV all of them do, a spread of 1.17 eV. By axis, it is first reached at 0.29 eV across c and 1.46 eV along c.", "Up to 7 eV, the mean ε₂, smoothed by 0.1 eV, has peaks of 18 at 0.5 eV, 30 at 1.8 eV, 11 at 3.4 eV and 13 at 5.3 eV.", "With the ions held, the mean permittivity is 32.83 in the static limit, for a long-wave index of 5.73 and a birefringence of 3.498. At 589 nm the mean refractive index is 2.29 (2.22 across c and 3.49 along c), with a birefringence of 1.265. That photon's energy lies above the direct gap, so the index there is the real part of a complex one, and can change fast with the wavelength. The mean index doesn't rise from 656 nm to 486, where it is 4.26 and 2.70, so it has no Abbe number.", "Sunlight (AM1.5G) offers 69.0 mA/cm² above the band gap of 0.28 eV, of which a film 500 nm thick on a mirror, with no reflection at its front, absorbs 68.8. With only the radiative loss of a perfect absorber with that gap, the film's efficiency would be 4.2%.", "Without the coupling, by the same functional and shift, absorption would reach 1 per μm at 0.47 eV, which is at its band gap of 0.47 eV; the spread between polarisations would be 1.08 eV; at 589 nm the absorption would be 62 per μm and the index 2.20; the film's efficiency would be 13.0%.", "Local fields would lower the index and the absorption most for light polarised perpendicular to its layers. With the coupling the unshifted direct gap is under 0.15 eV. In this sum one k-point at so narrow a gap stands for its whole cell of the mesh, or is missed, so the absorption near the edge and the permittivity can be out several times over.", "The remaining notes are on the crystal's structure and ground state.", "The crystal lies 69 meV per atom above another structure of this formula, a measured one (COD 9009342) in space group P-1.", "In r²SCAN+rVV10, a gap as narrow as this crystal's is often half the real one, or less."], "on_the_method": {"known_error": "Our tests don't cover a spectrum that fails its checks."}}, "run_times": {"this_property": ["r²SCAN single point, 2 runs (10 atoms): 5 s (50 k-points) and 9 s (196 k-points) on 4 vCPUs (AMD EPYC).", "r²SCAN single point with band energies, 6 runs (10 atoms, 128 k-points): from 6 s (bands at 4 k-points) to 15 s (bands at 86 k-points) on 4 vCPUs (AMD EPYC), summing to 52 s.", "HSE06 single point with band energies (10 atoms, 98 k-points, bands at 5 k-points): 12 s on 16 vCPUs (AMD EPYC).", "r²SCAN+SOC single point with band energies (10 atoms, 72 k-points, with a search for the band edges over many further k-points): 69 s on 16 vCPUs (Intel Xeon).", "r²SCAN+SOC ground state and band symmetries (10 atoms, 128 k-points): 32 s on 16 vCPUs (AMD EPYC).", "r²SCAN+SOC single point with independent-particle optics (10 atoms, 144 k-points, 9,216-point k-mesh for the optics, 174 bands): 5.9 min on 16 vCPUs (AMD EPYC).", "r²SCAN single point with independent-particle optics (10 atoms, 144 k-points, 9,216-point k-mesh for the optics, 87 bands): 33 s on 16 vCPUs (AMD EPYC).", "r²SCAN single point with independent-particle optics (10 atoms, 243 k-points, 87 bands, k·p interpolation between the k-points): 33 s on 4 vCPUs (AMD EPYC).", "Together these used 2.3 vCPU-hours."]}}